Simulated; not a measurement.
{"formula": "Hg3PuO2F6", "space_group": "Cmmm", "property": "electric field gradients and quadrupole couplings", "method": {"name": "r²SCAN+rVV10", "program": "dft", "known_error": "These runs use the DFT code's usual PAW data, as the ground state did."}, "notes": ["The gradients are for atoms at rest. Vzz is the tensor's principal value of largest size. A coupling is the size of eQVzz/h, for the isotope's tabulated quadrupole moment Q (Stone, IAEA, INDC(NDS)-0833, 2021). A site's number counts its element's sites in the structure's order.", "Spin–orbit coupling is left out, which can move the gradients at and beside Hg and Pu. In our tests it moved some heavy elements' by next to nothing, and Bi's in Bi₂Se₃ by over half.", "The gradients are those of the magnetic state, whose order, uneven filling of the orbitals or slight distortion can give a site a gradient or an asymmetry that the structure's symmetry forbids. Where it makes a site's atoms differ, the largest is given. An NQR line leaves out the hyperfine field of that order, which would split it.", "The remaining notes are on the crystal's structure and ground state.", "A partly filled 5f shell has several states in r²SCAN, and a calculation can end in one that is up to 0.1 eV per atom above the lowest, with another gap and another ranking of the magnetic orders.", "r²SCAN puts the filled 5f levels of plutonium too high and the empty ones too low, so the real gap may be much wider than r²SCAN's, as it was by 1.5 to 2 eV in our tests of three dioxides.", "With spin–orbit coupling a gap in r²SCAN+rVV10 is usually too narrow, so it needn't be nearer the real one than the gap without.", "r²SCAN+rVV10 can choose the wrong magnetic order, or give one to a crystal that really has none."], "caution": "The crystal's structure or ground state is in some doubt; see the notes after the results.", "values": {"sites": {"Hg1": {"Vzz_1e21_V_per_m2": -63.2, "asymmetry": 0.29, "Vzz_axis": "along b (towards a neighbouring O)", "isotope": "201Hg", "quadrupole_coupling_size_MHz": 592, "highest_NQR_line_MHz": 300}, "Hg2": {"Vzz_1e21_V_per_m2": -44.3, "asymmetry": 0.06, "Vzz_axis": "towards a neighbouring O", "isotope": "201Hg", "quadrupole_coupling_size_MHz": 414, "highest_NQR_line_MHz": 207}, "Pu": {"Vzz_1e21_V_per_m2": null}, "O": {"Vzz_1e21_V_per_m2": -17.6, "asymmetry": 0.22, "isotope": "17O", "quadrupole_coupling_size_MHz": 10.9, "highest_NQR_line_MHz": 3.23}, "F1": {"Vzz_1e21_V_per_m2": 4.1, "asymmetry": 0.34}, "F2": {"Vzz_1e21_V_per_m2": 2.97, "asymmetry": 0.14}}}, "structure": {"cell": {"a": 7.302, "b": 12.142, "c": 4.108}, "sites": [["Hg", "2a", 0, 0, 0], ["Hg", "4e", 0.25, 0.25, 0], ["Pu", "2c", 0.5, 0, 0.5], ["O", "4i", 0, 0.1655, 0], ["F", "4i", 0, 0.4028, 0], ["F", "8q", 0.2257, 0.3845, 0.5]], "relaxed_in": "r²SCAN+rVV10", "starting_structure": "a calculated one from the Alexandria database"}, "ground_state": {"method": "r²SCAN+rVV10", "program": "dft", "energy_above_hull_meV_per_atom": 0, "magnetic_order": "ferromagnetic", "kind_of_order_is_decided_in_this_method": false}, "notes_on_the_results": {"notes": ["In 10²¹ V/m², Vzz comes out as +36.8 (asymmetry 0.73) at Pu. That isn't given as a value, since the f shell may be partly filled, and this calculation can't be relied on for which of its orbitals are filled.", "We haven't compared a gradient at Hg1 and Hg2 with measurement, so the known error doesn't cover it.", "The remaining notes are on the crystal's structure and ground state.", "The crystal's relaxation began in space group C2/m with 12 atoms in the primitive cell, and ended within 0.03 Å of the higher symmetry of space group Cmmm.", "The crystal's strongest bonds, judged by their lengths, formed layers before its relaxation, and now form a three-dimensional network.", "The ground state's moments on plutonium are the spins alone, without the orbital moments that spin–orbit coupling brings. The real moments on plutonium, and their order, may be quite different, or they may vanish.", "The magnetic order is undecided, since the lowest states are too close to rank with confidence."]}, "run_times": {"this_property": ["r²SCAN+rVV10 single point with electric field gradients (12 atoms, 288 k-points, spin-polarised): 2.7 min on 4 vCPUs (Intel Xeon)."]}}